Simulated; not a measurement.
{"formula": "SrZn2Al4", "space_group": "Cmmm", "property": "optical response and colour of a metal", "method": {"name": "r²SCAN", "program": "dft", "known_error": "In our tests on 21 metals, its reflectance near 633 nm missed the measured one by 4 percentage points in the median, but by 19 to 28 in copper, TiN and AuAl₂, and in an earlier test by 38 in VN."}, "notes": ["The spectrum is that of independent particles, without local fields or spin–orbit coupling. The free electrons' damping isn't calculated, but taken as 0.1 eV. The transitions between bands are smeared by 0.1 eV, and their lifetimes, which would smooth peaks and dips, are left out.", "A reflectance is a flat surface's at normal incidence, and the colour is that of its mirror reflection in daylight. They and ε are means over polarisations. The film is free-standing and has that mean ε, and the sunlight is AM1.5G. The sphere is far smaller than the wavelength, and a value for a range is a mean over photon energy. The dip is the lowest clear local minimum from 390 to 750 nm, and its place is only rough.", "The lowest plasmon is taken as the first energy at which ε₁ rises through zero with an ε₂ under 2, or under 5 if that zero is sharp. The strongest peak of energy loss can lie far higher. Over 8 eV ε₁ often grazes zero, so the plasmon can be many eV wide, and another zero could have counted. Its energy hasn't been tested against measurement."], "structure": {"cell": {"a": 4.142, "b": 15.192, "c": 4.263}, "sites": [["Sr", "2a", 0, 0, 0], ["Zn", "4j", 0, 0.4155, 0.5], ["Al", "4i", 0, 0.312, 0], ["Al", "4j", 0, 0.187, 0.5]], "relaxed_in": "r²SCAN", "starting_structure": "a calculated one from the Alexandria database"}, "values": {"unscreened_plasma_energy_of_free_electrons_eV": 6.26, "least_unscreened_plasma_energy_over_polarisations_eV": 4.05, "polarisation_of_plasmon_and_onset": "along a", "lowest_plasmon_eV": 13.03, "interband_onset_eV": null, "reflectance_percent": {"450 nm": 71, "550 nm": 70, "633 nm": 71, "650 nm": 71}, "permittivity_at_633_nm": {"ε1": -15, "ε2": 29}, "dip_in_reflectance": {"wavelength_nm": 580, "reflectance_percent": 69}, "interband_ε2": {"0.5 eV": 51, "0.75 eV": 39, "1 eV": 37, "1.25 eV": 44, "1.5 eV": 45, "2 eV": 28, "3 eV": 15, "5 eV": 2.5}, "plasmonic_quality_−ε1/ε2_at_633_nm": 0.52, "colour_CIELAB": {"L*": 87, "a*": 0, "b*": -1, "C*": 1}, "sunlight_absorbed_by_an_opaque_piece_percent": 28, "daylight_through_a_10_nm_film_percent": 14, "width_of_hyperbolic_range_eV": 0.0, "absorption_of_a_small_sphere_in_water_um2_per_um3": {"400 to 700 nm": 9.0, "700 to 1350 nm": 2.9}, "mean_interband_ε2_from_800_to_2500_nm": 42}, "ground_state": {"method": "r²SCAN", "program": "dft", "energy_above_hull_meV_per_atom": 43, "magnetic_order": "none"}, "notes_on_the_results": {"notes": ["The free electrons' plasma energy is 6.26 eV (7.3 along a, 4.1 along b and 6.9 along c). The plasmon is given for light polarised along a, where the crystal conducts best. With the transitions between bands, the lowest plasmon lies at 13.03 eV, where that polarisation's ε₁ rises through zero and ε₂, with the free electrons' part, is 0.29.", "For light polarised along a, the ε₂ of the transitions between bands is already over 1 at 0.3 eV, the lowest energy that is looked at, so no onset is given. A clear window, in which it stays under 1 just above the plasmon, is looked for only where the plasmon lies under 5 eV.", "At 633 nm, depending on the polarisation, it reflects 74% along a, 64% along b and 73% along c, a contrast of 10 points.", "The absorption of a small sphere of it in water has no strong, clear peak between 0.5 and 5 eV, but rises to 74 μm² per μm³ by 5 eV. The sphere's plasmon needs ε₁ near −3.5 and a small ε₂.", "From 0.57 eV to 1.45 eV, ε₁ is negative for one polarisation and positive for another. But to count as hyperbolic it has to be larger in size than ε₂ in both, and no such range is 0.05 eV wide. Within that stretch it comes nearest at 0.76 eV, where ε is −94 + 46i along a, 25 + 45i along b and −66 + 52i along c."]}, "run_times": {"this_property": ["r²SCAN single point with independent-particle optics (7 atoms, 450 k-points, 225-point k-mesh for the optics, 69 bands, k·p interpolation between the k-points): 60 s on 4 vCPUs (AMD EPYC)."]}}